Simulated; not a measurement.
{"formula": "InN", "space_group": "F-43m", "property": "point defect", "of": {"defect": "S on N's site"}, "method": {"name": "HSE06 supercell at one k-point, with the atoms held where r²SCAN left them after a search in PBEsol, and corrected for its size", "program": "VASP 6.6.1, with our DFT code for the band gap and the permittivities, and pydefect 0.10.1 for the correction", "known_error": "Twenty donors' levels were 0.13 eV from measured ones on average, but the eight deeper than 0.1 eV were 0.3 off and the worst 1.2; those tests had no host whose gap r²SCAN closes."}, "notes": ["A shallow level's depth isn't the hybrid's own, since the model takes its mass and permittivity from the study in r²SCAN."], "caution": "Some of these results are doubtful; see the notes after them.", "structure": {"cell": {"a": 4.999}, "sites": [["In", "4a", 0, 0, 0], ["N", "4c", 0.25, 0.25, 0.25]], "relaxed_in": "r²SCAN", "starting_structure": "a calculated one from the Open Quantum Materials Database"}, "values": {"host_band_gap_eV": 0.47, "stable_charges": [1, 0], "further_charges_may_be_stable": true, "transition_levels": [{"charges": "+1/0", "above_valence_band_eV": 0.47, "below_conduction_band_eV": 0.0, "kind": "shallow donor"}]}, "ground_state": {"method": "r²SCAN", "program": "our DFT code", "energy_above_hull_meV_per_atom": 13, "magnetic_order": "none"}, "notes_on_the_results": {"notes": ["Charges from +1 to −1 were calculated, in a supercell of 54 atoms whose images lie 10.6 Å apart. There, at one mean-value k-point, away from Γ, VASP relaxed nine defect structures with PBEsol, and then, with r²SCAN, the best at each charge that the defect held. A relaxation stops, often at its first step in the second functional, once it is predicted to gain under 4 meV more in the first or 8 meV in the second, and that gain is counted. One that runs out of steps may have up to 50 meV left. The size correction (after Kumagai and Oba) uses a static permittivity of 12.7, from our DFT code's perturbation theory with r²SCAN. That functional gives this crystal next to no gap, so the permittivity is a rough one, from a coarse k-mesh that avoids the points of high symmetry, and with the response to a field in HSE06.", "VASP then ran HSE06 on two of the defect's structures and on the perfect cell, with the atoms held. Those are the states that were stable in r²SCAN or might become so, and the hybrid hasn't tested any other charge. The valence-band top is the perfect cell's highest level, moved by r²SCAN's step from its k-point to the true top, and the gap of 0.5 eV is HSE06's by our DFT code.", "As the Fermi level rises through the gap, the defect's charge goes from +1 to 0. (+1/0) is shallow: no deeper state of its electron was found, and a hydrogen-like model with a calculated band mass of 0.065 free-electron masses binds it by under 0.01 eV. No negative state was found to be stable in the gap.", "Counting from the valence-band top, the study from r²SCAN's energies, in the same gap, has (+1/0) shallow, under 0.01 eV from the conduction-band bottom by a hydrogen-like model.", "At a charge of +1, it has 4 In at 2.46 Å, where N had 4 In at 2.16 Å.", "In HSE06 some of the charge is in a band at a charge of 0, so that state is left out.", "At a charge of −1 the extra electrons spread widely from each of the search's usual starting structures that settled in PBEsol, whose conduction band lies too low. So three distorted starting structures were relaxed again at a k-point where that band lies 0.83 eV higher. None gave a settled structure with those electrons localised in the gap. A DX centre isn't ruled out.", "These further numbers aren't settled. A state at a charge of 0 isn't counted, since some of the charge is in a band. If it is counted, then by HSE06's own states, at +1 and 0, (+1/0) lies 1.46 eV inside the conduction band. The energy of so spread an electron depends on the cell. At its one k-point, the perfect crystal's lowest empty level lies 1.77 eV above the conduction-band bottom, and the electron gains up to 0.16 eV by exchange with itself.", "With so narrow a gap in r²SCAN the bands are far from parabolic, so the band mass is rough, and so is a shallow level's depth. Only the nearest neighbours are listed, so longer bonds may be left out.", "In r²SCAN the crystal's bands meet or nearly do, so its step to the valence-band top is rough.", "The remaining notes are on the crystal's structure and ground state.", "The crystal lies 13 meV per atom above another structure of this formula, a measured one (COD 1010169) in space group P6_3mc.", "The ground state's bands, in r²SCAN, touch or overlap only slightly, and that functional can close a real gap."]}, "run_times": {"this_property": ["Our DFT code, r²SCAN single point, 2 runs (2 atoms): 3 s (7×7×7 k-mesh) and 6 s (19×19×19 k-mesh) on 4 vCPUs (AMD EPYC).", "Our DFT code, HSE06 single point (2 atoms, 8×8×8 k-mesh): 4 s on 16 vCPUs (AMD EPYC).", "Our DFT code, HSE06 single point with band energies (2 atoms, 8×8×8 k-mesh, bands at 2 k-points): 9 s on 16 vCPUs (AMD EPYC).", "Our DFT code, r²SCAN single point with band energies (2 atoms, 8×8×8 k-mesh, bands at 4 k-points): 4 s on 4 vCPUs (AMD EPYC).", "Our DFT code, r²SCAN DFPT permittivity and Born charges with their ground state, stopped by an error (2 atoms, 6×6×6 k-mesh): 2 s on 16 vCPUs (AMD EPYC).", "Our DFT code, HSE06 DFPT permittivity and Born charges with their ground state (2 atoms, 6×6×6 k-mesh): 2.7 min on 16 vCPUs (Intel Xeon).", "Our DFT code, r²SCAN DFPT Γ-point phonons with their ground state (2 atoms, 6×6×6 k-mesh): 13 s on 4 vCPUs (AMD EPYC).", "pydefect, finite-size charge corrections, 9 runs: 2 to 3 s each on 4 vCPUs, summing to 19 s.", "Its runs, timed or not, include those on the perfect crystal, and the semilocal search for the defect's structures."]}}